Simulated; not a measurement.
{"formula": "La2TaMoN5", "space_group": "P2_1", "property": "plasma frequency and Fermi velocity", "method": {"name": "r²SCAN", "program": "The DFT code and BoltzTraP2 26.3.1", "known_error": "In our tests on 28 metals, its plasma frequencies missed the measured ones by 13% in the median and were mostly too high, most of all in the magnets Fe and FeSn, at 1.7 and 2.6 times the measured."}, "notes": ["BoltzTraP2 interpolated the bands from 696 irreducible k-points. The sums over the Fermi surface are at 300 K, without spin–orbit coupling. The plasma frequency is Drude's, unscreened. All electrons are taken to have one mean free path λ, which isn't calculated. Correlations that make electrons heavier are left out."], "caution": "Some of these results are doubtful; see the notes after them.", "values": {"plasma_frequency_eV": 0.78, "rms_fermi_velocity_1e5_m_per_s": 1.66, "resistivity_times_mean_free_path_1e-16_ohm_m2": 142, "lowest_plasma_frequency_eV": 0.53, "highest_plasma_frequency_eV": 1.04, "resistivity_times_mean_free_path_along_best_axis_1e-16_ohm_m2": 82.1, "resistivity_times_mean_free_path_along_worst_axis_1e-16_ohm_m2": 264}, "structure": {"cell": {"a": 3.497, "b": 10.803, "c": 6.97, "beta": 102.82}, "sites": [["La", "2a", 0.049, 0, 0.2198], ["La", "2a", 0.067, 0.3688, 0.2814], ["Ta", "2a", 0.3473, 0.6635, 0.4236], ["Mo", "2a", 0.3984, 0.2134, 0.9262], ["N", "2a", 0.1015, 0.6289, 0.1024], ["N", "2a", 0.3843, 0.0042, 0.5588], ["N", "2a", 0.2069, 0.2672, 0.6203], ["N", "2a", 0.4439, 0.6783, 0.7236], ["N", "2a", 0.5068, 0.8779, 1.0073]], "relaxed_in": "r²SCAN", "starting_structure": "a calculated one from the Alexandria database"}, "ground_state": {"method": "r²SCAN", "program": "dft", "energy_above_hull_meV_per_atom": 100, "magnetic_order": "none"}, "notes_on_the_results": {"notes": ["The plasma frequency is 1.04 eV at 2° from the normal to the bc plane, 0.69 at 2° from c and 0.53 along b, with a root mean square of 0.78. On their own k-mesh, these sums have 0.12 states per eV and atom at the Fermi level.", "The resistivity times λ is 82.1 × 10⁻¹⁶ Ω m² normal to the bc plane, 194 along c and 264 along b, with a harmonic mean of 142.", "In this method it has few carriers, whose number rests on a slight overlap of the bands, so these figures are only rough.", "The remaining notes are on the crystal's structure and ground state.", "The crystal's relaxation moved far from the starting structure.", "The ground state's bands, in r²SCAN, touch or overlap only slightly, and that functional can close a real gap."]}, "run_times": {"this_property": ["r²SCAN single point with band energies, 5 runs (18 atoms, 180 k-points): from 18 s (bands at 106 k-points) to 2.6 min (bands at 320 k-points) on 16 vCPUs, summing to 5.8 min.", "BoltzTraP2, band interpolation and Boltzmann transport, 3 runs (18 atoms, 4 bands): from 2 s (260 irreducible k-points) to 4 s (696 irreducible k-points) on 4 vCPUs (Intel Xeon), summing to 9 s.", "Together these used 93 vCPU-minutes."]}}